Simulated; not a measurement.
{"formula": "CaTiO3", "space_group": "Pm-3m", "property": "relaxed structure and ground state", "method": {"name": "RPBE", "program": "dft", "in_general": "The crystal is relaxed with density functional theory in a plane-wave PAW code, using RPBE, a GGA functional, with spin. DFT starts from a learned potential's guess (PET-MAD or PET-OMat) where that lies near the starting structure, and from the starting structure too where the guess goes far. A few collinear magnetic orders are tried wherever a moment survives, and the relaxation keeps the starting symmetry unless such an order lowers it. All this is at 0 K, for perfectly ordered crystals, without zero-point energy, spin–orbit coupling, a Hubbard U or long-range dispersion forces."}, "values": {"volume_Å3_per_atom": 12.01, "density_g_per_cm3": 3.76, "formation_energy_eV_per_atom": -2.892, "band_gap_eV": 1.88, "least_direct_gap_eV": 2.34, "magnetic_order": "none"}, "structure": {"cell": {"a": 3.916}, "sites": [["Ca", "1a", 0, 0, 0], ["Ti", "1b", 0.5, 0.5, 0.5], ["O", "3c", 0, 0.5, 0.5]], "relaxed_in": "RPBE", "starting_structure": "a calculated one from the Materials Project", "before_relaxation": {"space_group": "Pm-3m", "cell": {"a": 3.889}, "sites": [["Ca", "1a", 0, 0, 0], ["Ti", "1b", 0.5, 0.5, 0.5], ["O", "3c", 0, 0.5, 0.5]]}}, "notes_on_the_results": {"notes": ["Relaxed CaTiO₃: space group Pm-3m, 5 atoms in the primitive cell, 12.01 Å³ per atom, 3.76 g/cm³", "Neighbours: Ca has 12 O at 2.77 Å [CaO₁₂ cuboctahedron]. Ti has 6 O at 1.96 Å [TiO₆ octahedron]. O has 2 Ti at 1.96 Å (180° apart) and 4 Ca at 2.77 Å. The shortest Ca–Ti distance is 3.39 Å, Ca–Ca 3.92 Å and Ti–Ti 3.92 Å.", "Formation energy: −2.892 eV per atom, from fcc Ca (space group Fm-3m), hcp Ti (space group P6_3/mmc) and O₂ molecules.", "Magnetism: no moments survive from a start with parallel spins.", "Band gap (RPBE): 1.88 eV, indirect, from R to Γ. The least direct gap is 2.34 eV, at Γ."], "on_the_method": {"caveats": ["At room temperature the crystal is orthorhombic, so a measurement may be of that form and not of this one."]}}, "run_times": {"this_calculation": ["RPBE single point, 2 runs (5 atoms): 3 s (256 k-points, spin-polarised) and 3 s (686 k-points) on 4 vCPUs (Intel Xeon).", "RPBE relaxation (5 atoms, 256 k-points, 5 steps): 5 s on 4 vCPUs (Intel Xeon).", "RPBE single point with band energies, 2 runs (5 atoms, 128 k-points): 3 s (bands at 4 k-points) and 4 s (bands at 44 k-points) on 4 vCPUs (Intel Xeon).", "Together these used 72 vCPU-seconds."]}}